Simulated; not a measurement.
{"formula": "Cs2SnI3Cl", "space_group": "Immm", "property": "electric field gradients and quadrupole couplings", "method": {"name": "r²SCAN+rVV10", "program": "dft", "known_error": "In our tests on 74 crystals, 83 quadrupole couplings of various elements lay typically 10% from the measured ones, and within 25% four times in five, though small ones can be far off."}, "notes": ["The gradients are for atoms at rest. Vzz is the tensor's principal value of largest size. A coupling is the size of eQVzz/h, for the isotope's tabulated quadrupole moment Q (Stone, IAEA, INDC(NDS)-0833, 2021). A site's number counts its element's sites in the structure's order.", "Spin–orbit coupling is left out, which can move the gradients at and beside Sn and I. In our tests it moved some heavy elements' by next to nothing, and Bi's in Bi₂Se₃ by over half.", "The remaining notes are on the crystal's structure and ground state.", "With spin–orbit coupling a gap in r²SCAN+rVV10 is usually too narrow, so it needn't be nearer the real one than the gap without."], "caution": "Some of these results are doubtful; see the notes after them.", "structure": {"cell": {"a": 5.522, "b": 6.098, "c": 19.31}, "sites": [["Cs", "4i", 0, 0, 0.3608], ["Sn", "2a", 0, 0, 0], ["I", "2d", 0.5, 0, 0.5], ["I", "4i", 0, 0, 0.1645], ["Cl", "2b", 0, 0.5, 0.5]], "relaxed_in": "r²SCAN+rVV10", "starting_structure": "a calculated one from the Alexandria database"}, "values": {"sites": {"Cs": {"Vzz_1e21_V_per_m2": -1.27, "asymmetry": 0.33, "isotope": "133Cs", "quadrupole_coupling_size_MHz": 0.106, "highest_NQR_line_MHz": 0.022}, "Sn": {"Vzz_1e21_V_per_m2": 4.06, "asymmetry": 0.81}, "I1": {"Vzz_1e21_V_per_m2": 34.7, "asymmetry": 0.06, "isotope": "127I", "quadrupole_coupling_size_MHz": 578, "highest_NQR_line_MHz": 173}, "I2": {"Vzz_1e21_V_per_m2": 17.7, "asymmetry": 0.16, "isotope": "127I", "quadrupole_coupling_size_MHz": 294, "highest_NQR_line_MHz": 87.8}, "Cl": {"Vzz_1e21_V_per_m2": 10.9, "asymmetry": 0.12, "Vzz_axis": "along a (towards a neighbouring Sn)", "isotope": "35Cl", "quadrupole_coupling_size_MHz": 21.5, "highest_NQR_line_MHz": 10.8}}}, "ground_state": {"method": "r²SCAN+rVV10", "program": "dft", "energy_above_hull_meV_per_atom": 31, "magnetic_order": "none"}, "notes_on_the_results": {"notes": ["By Löwdin's projections, Cl's p orbital along the axis of Vzz holds 1.67 electrons, and the two across it 1.91 each on average. These counts move charge from anions to cations, so they compare only between sites with like neighbours, and to about 0.03 electron. In our tests such counts followed large changes of a gradient, but not always those of about 10%.", "Where the asymmetry is near 1, Vzz's sign and axis say little.", "The remaining notes are on the crystal's structure and ground state.", "At its size, the gap in r²SCAN+rVV10 is typically 20 to 40% too narrow, by our tests, and can be under half the real one."]}, "run_times": {"this_property": ["r²SCAN+rVV10 single point with electric field gradients (7 atoms, 144 k-points): 39 s on 4 vCPUs (Intel Xeon).", "r²SCAN+rVV10 single point (7 atoms, 144 k-points): 38 s on 4 vCPUs (Intel Xeon).", "Together these used 5.1 vCPU-minutes."]}}